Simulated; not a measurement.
{"formula": "Sc3BSb", "space_group": "Pm-3m", "property": "relaxed structure and formation energy", "method": {"name": "r²SCAN", "program": "dft", "known_error": "On compounds other than oxides and halides in our tests, it missed measured formation enthalpies by 0.06 eV per atom and volumes by 1.6% on average. Its competing phases and elements may have used any of our builds. Put on one zero, their energies agreed within 0.13 meV per atom in nine of ten, but about one magnetic run in fifty ended in another state."}, "notes": ["A learned potential took the relaxation's first steps, and DFT finished it. No distortion of lower symmetry was looked for, except any that an order of spins or orbitals brings, so the crystal may be unstable against one.", "The values with spin–orbit coupling rest on a further run, with no atom moved. All the others leave it out.", "The hull is built from a list of measured and predicted phases of these elements, in the same method. Most of those were relaxed by a learned potential and then loosely by DFT, which in a few left the potential's cell as it was.", "In our tests the cohesive energies of 22 transition metals missed by 0.4 eV per atom on average, and a compound carries its elements' errors in proportion.", "The states at the Fermi level are averaged over about 0.1 eV.", "Our list of phases has no other structure of this formula, so none was compared."], "structure": {"cell": {"a": 4.628}, "sites": [["Sc", "3c", 0, 0.5, 0.5], ["B", "1b", 0.5, 0.5, 0.5], ["Sb", "1a", 0, 0, 0]], "relaxed_in": "r²SCAN", "before_relaxation": {"source": "a calculated one from the Alexandria database", "space_group": "Pm-3m", "cell": {"a": 4.636}, "sites": [["Sc", "3c", 0, 0.5, 0.5], ["B", "1b", 0.5, 0.5, 0.5], ["Sb", "1a", 0, 0, 0]]}}, "values": {"formation_energy_eV_per_atom": -0.751, "energy_above_hull_meV_per_atom": 59, "cohesive_energy_eV_per_atom": 4.92, "band_gap_eV": 0.0, "states_at_fermi_level_per_eV_per_atom": 0.51, "unenhanced_sommerfeld_coefficient_mJ_per_K2_per_mol_of_atoms": 1.2, "density_g_per_cm3": 4.48, "volume_Å3_per_atom": 19.82, "magnetic_order": "none", "formation_energy_with_spin_orbit_eV_per_atom": -0.75, "band_gap_with_spin_orbit_eV": 0.0, "states_at_fermi_level_with_spin_orbit_per_eV_per_atom": 0.51, "dimensions_of_bonding": 3, "is_polar": false, "nearest_neighbours_Å": {"Sc–B": 2.31, "Sc–Sb": 3.27}, "neighbours": {"Sc": "2 B at 2.31 Å (180° apart), 8 Sc at 3.27 Å and 4 Sb at 3.27 Å", "B": "6 Sc at 2.31 Å [BSc₆ octahedron]", "Sb": "12 Sc at 3.27 Å [cuboctahedron]"}, "lowest_mixture_of_other_formulas": [{"formula": "Sc2Sb", "space_group": "P4/nmm", "share_of_atoms": 0.6, "formation_energy_eV_per_atom": -0.899, "structure_is_from": "the Materials Project"}, {"formula": "ScB2", "space_group": "P6/mmm", "share_of_atoms": 0.3, "formation_energy_eV_per_atom": -0.903, "structure_is_from": "the Materials Project"}, {"formula": "Sc", "share_of_atoms": 0.1}], "energy_above_that_mixture_meV_per_atom": 59}, "notes_on_the_results": {"notes": ["The formation energy is relative to hcp Sc (ferromagnetic in r²SCAN, unlike the real metal; the moments lower that metal by about 40 meV per Sc atom), α-rhombohedral B and rhombohedral Sb.", "No lower state came from starting with parallel spins."]}, "run_times": {"relaxation_and_ground_state": ["The learned potential PET-MAD, first guess at the structure, which DFT may not use (5 atoms): 11 s on 4 vCPUs (Intel Xeon).", "r²SCAN single point, 5 runs (5 atoms): from 5 s (500 k-points, light settings) to 8 s (500 k-points, spin-polarised, light settings) on 4 vCPUs (AMD EPYC), summing to 34 s.", "r²SCAN relaxation (5 atoms, 500 k-points, 4 steps): 8 s on 4 vCPUs (AMD EPYC).", "r²SCAN single point with band energies (5 atoms, 500 k-points, bands at 85 k-points): 8 s on 4 vCPUs (AMD EPYC).", "r²SCAN single point with density of states (5 atoms, 256 k-points, 2,048-point k-mesh for the density of states): 9 s on 4 vCPUs (AMD EPYC).", "r²SCAN+SOC single point with density of states (5 atoms, 256 k-points, 2,048-point k-mesh for the density of states): 8 s on 16 vCPUs (AMD EPYC).", "Together these used 6.8 vCPU-minutes."]}}